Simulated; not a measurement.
{"formula": "YRhGe", "space_group": "Pnma", "property": "surface energy and work function", "of": {"face": "(1 0 0)", "terminations": ["2 Y, with Rh at 1.07 Å beneath it as cut", "Rh, with Ge at 0.38 Å beneath it as cut"]}, "method": {"name": "r²SCAN on a slab", "program": "dft", "known_error": "In our r²SCAN tests, work functions were 0.2 eV too low on average and up to 0.7 (37 faces of 16 crystals), and five elements' mean surface energies within 21% of measurement; compounds' are untested."}, "notes": ["The surface stress is rough: in our test on one face of a metal, it went from 0.8 to 1.9 N/m with the mesh and the thickness.", "The cut breaks 18.5 Y–Rh (3.00 to 3.35 Å), 15.4 Y–Ge (2.99 to 3.03 Å), 6.2 Rh–Ge (2.54 Å) and 6.2 Y–Y (3.56 Å) bonds per nm², for the two new faces together.", "The slab's two sides differ, so its energy and stress are their means, and any pair of numbers is in the order of the terminations.", "The slab is bare and stoichiometric. A learned potential (PET-OMat) chose its cut and starting positions, from which r²SCAN relaxed it, with its middle held. A reconstruction may have been missed, and no other thickness was tried."], "values": {"mean_surface_energy_J_per_m2": 1.63, "work_function_eV": [3.14, 4.86], "mean_tensile_surface_stress_averaged_over_directions_N_per_m": 1.9, "outer_atoms_move_out_from_slab_middle_A": [{"Y": -0.13}, {"Rh": -0.42}]}, "structure": {"cell": {"a": 6.93, "b": 4.294, "c": 7.541}, "sites": [["Y", "4c", 0.0024, 0.25, 0.1957], ["Rh", "4c", 0.1545, 0.25, 0.5679], ["Ge", "4c", 0.2901, 0.25, 0.896]], "relaxed_in": "r²SCAN", "starting_structure": "a calculated one from the Materials Project", "slab": {"atoms": 24, "thickness_A": 13.9, "surface_cell": {"a": 4.29, "b": 7.54, "gamma": 90.0}}}, "ground_state": {"method": "r²SCAN", "program": "dft", "energy_above_hull_meV_per_atom": 0, "magnetic_order": "none"}, "notes_on_the_results": {"notes": ["Another cut of this face gives 1.65 J/m²."]}, "run_times": {"this_property": ["The learned potential PET-OMat, first guess at the structure, which DFT may not use (12 atoms): 11 s on 4 vCPUs (Intel Xeon).", "The learned potential PET-OMat, screening and relaxations of candidate slabs, 3 runs (at most 112 atoms): from 34 s (1 face) to 3.3 min (14 faces) on 16 vCPUs, summing to 5.2 min.", "r²SCAN relaxation in a fixed cell, 4 runs (cell with vacuum): from 28 s (24 atoms, 54 k-points, 6 steps) to 2.1 min (48 atoms, 27 k-points, 5 steps) on 16 vCPUs, summing to 5.3 min.", "r²SCAN single point, 8 runs: from 23 s (12 atoms, 936 k-points) to 81 s (48 atoms, 52 k-points, cell with vacuum) on 16 vCPUs (Intel Xeon), summing to 7.7 min.", "Together these used 4.9 vCPU-hours.", "These runs were for 4 cuts of its faces together."]}}